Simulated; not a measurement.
{"formula": "Ce3Si2", "space_group": "P4/mbm", "property": "magnetic ground state among collinear orders", "method": {"name": "r²SCAN", "program": "dft", "known_error": "On compounds of Ce, Yb and the actinides in our tests, it told rightly whether a magnet has a net moment or is an antiferromagnet in 29 of 41, and gave moments to 30 of 43 that have no magnetic order."}, "notes": ["The moments are spins alone, and a site's is that within a sphere whose radius is about 0.4 of its atom's shortest bond.", "A label such as Ce1 counts that element's sites, in the structure's order.", "The polarisation is averaged over about 0.1 eV.", "r²SCAN leaves the 4f electron of trivalent Ce at the Fermi level, which can make an insulator a metal. A partly filled 4f shell has several states in r²SCAN, and a calculation can end in one that is up to 0.1 eV per atom above the lowest.", "r²SCAN can give a metal moments that are too large, or that the real one lacks, and can choose the wrong order.", "The moment on Ce is the spin alone, without the orbital moment, which opposes the spin and is usually larger."], "caution": "Some of these results are doubtful; see the notes after them.", "values": {"magnetic_order": "ferrimagnetic", "kind_of_order_is_decided_in_this_method": false, "net_moment_μB_per_formula_unit": 1.04, "magnetisation_T": 0.094, "site_moments_μB": {"Ce1": [1.19, -1.19], "Ce2": [0.98, 0.9, -1.0], "Si": [0.03, -0.03, 0.01]}, "spin_polarisation_at_fermi_level_percent": 29, "list_of_orders": [{"order": "parallel spins", "energy_meV_per_magnetic_atom": -3.2}, {"order": "spins opposed in 1/4 of the Ce1–Ce2 pairs at 3.56 Å, all of the Ce2–Ce2 pairs at 3.91 Å, half of the Ce1–Ce1 pairs at 5.50 Å and none of the Ce2–Ce2 pairs at 5.72 Å", "energy_meV_per_magnetic_atom": 0.8}, {"order": "spins opposed in 1/4 of the Ce1–Ce2 pairs at 3.56 Å, none of the Ce2–Ce2 pairs at 3.91 Å, half of the Ce1–Ce1 pairs at 5.50 Å and half of the Ce2–Ce2 pairs at 5.72 Å", "energy_meV_per_magnetic_atom": 2.5}]}, "structure": {"cell": {"a": 7.793, "c": 4.241}, "sites": [["Ce", "2a", 0, 0, 0], ["Ce", "4h", 0.178, 0.678, 0.5], ["Si", "4g", 0.3893, 0.8893, 0]], "relaxed_in": "r²SCAN", "starting_structure": "a calculated one from the Materials Project"}, "ground_state": {"method": "r²SCAN", "program": "dft", "energy_above_hull_meV_per_atom": 17}, "notes_on_the_results": {"notes": ["By their coarse meshes of k-points, the list's energies can be several meV off.", "The magnetic order is undecided, since the lowest states are too close to rank with confidence. One of them has a net moment of 4.4 μB per formula unit, and the values are for another. Spins are opposed in 1/4 of the Ce1–Ce2 pairs at 3.57 Å and in half of the Ce2–Ce2 pairs at 3.92 Å.", "This is the lowest state found from 22 collinear starts. The list's distances and energies, per Ce, are from rougher runs with fewer k-points, on the structure relaxed from parallel spins. The order that ends lowest has 1/4 of Ce1–Ce2 at 3.56 Å, half of Ce2–Ce2 at 3.91 Å, half of Ce1–Ce1 at 5.50 Å and none of Ce2–Ce2 at 5.72 Å opposed. With the two compared states relaxed and with the full k-points, this state lies 3.0 meV per Ce below the state that is the list's zero. The list leaves out further states, from +2.8 up.", "In its magnetic order, a distortion strains the crystal by up to 0.3% and shifts atoms by up to 0.02 Å, which is averaged out in the structure that is given."]}}